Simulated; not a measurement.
{"formula": "Ba2ZrGeO6", "space_group": "Fm-3m", "property": "band gap under pressure", "method": {"name": "r²SCAN, from cells of slightly less and more volume with the shape and atoms relaxed, at 0 K", "program": "dft", "known_error": "In our tests of r²SCAN on nine mostly stiff crystals without moments, the gap's dE/d ln V was on average 1.0 eV from the measured one and its dE/dP 7 meV per GPa, though a soft crystal's error per GPa can be many times that."}, "notes": ["The remaining notes are on the crystal's structure and ground state.", "The gap in r²SCAN is typically 20 to 30% too narrow, by our tests."], "caution": "Some of these results are doubtful; see the notes after them.", "structure": {"cell": {"a": 8.088}, "sites": [["Ba", "8c", 0.25, 0.25, 0.25], ["Zr", "4a", 0, 0, 0], ["Ge", "4b", 0.5, 0.5, 0.5], ["O", "24e", 0.2607, 0, 0]], "relaxed_in": "r²SCAN", "starting_structure": "a calculated one from the Alexandria database"}, "values": {"gap_slope_with_pressure_meV_per_GPa": null, "gap_slope_with_log_volume_eV": null, "least_direct_gap_slope_with_log_volume_eV": null, "hydrostatic_bulk_modulus_GPa": 175}, "ground_state": {"method": "r²SCAN", "program": "dft", "energy_above_hull_meV_per_atom": 32, "band_gap_eV": 4.49, "magnetic_order": "none"}, "notes_on_the_results": {"notes": ["With 2% less and more volume (steps of 0.02 in ln V), and the shape and atoms relaxed, the pressure changes by +3.66 and −3.34 GPa, which is a bulk modulus of 175 GPa.", "The r²SCAN gap changes by +178 meV when squeezed and by −239 meV when stretched. Those make no single slope. The squeezed side alone gives a dE/d ln V of −8.90 eV and the stretched side −11.94, and neither counts as a result.", "The least direct gap changes by +128 meV when squeezed and by −240 meV when stretched. Those make no single slope. The squeezed side alone gives a dE/d ln V of −6.41 eV and the stretched side −11.98, and neither counts as a result."]}, "run_times": {"this_property": ["r²SCAN relaxation in a fixed cell, 3 runs (10 atoms, 7×7×7 k-mesh): from 9 s (1 step) to 12 s (3 steps) on 4 vCPUs (AMD EPYC), summing to 33 s.", "r²SCAN single point with band energies, 3 runs (10 atoms, 4×4×4 k-mesh): from 7 s (bands at 22 k-points) to 9 s (bands at 23 k-points) on 4 vCPUs (AMD EPYC), summing to 24 s.", "Together these used 3.8 vCPU-minutes."]}}